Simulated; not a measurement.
{"property": "capture of carriers at a defect's level", "host": "β-Ga₂O₃", "formula": "Ga2O3", "space_group": "C2/m", "defect": "Sn on a site of Ga next to a vacancy of Ga", "symbol": "Sn_Ga–v_Ga", "level": "(-1/-2)", "lies_on": "site 1 of Ga's 2 kinds (4 O at a mean 1.84 Å in the crystal) and site 1 of Ga's 2 kinds (4 O at a mean 1.84 Å in the crystal)", "method": "Every value is calculated by DFT, and not measured, in our plane-wave PAW DFT code. Each is under its method's name: the screened hybrid HSE06; DD-r²SCAN, which is r²SCAN with a share of 1/ε∞ = 0.265 of unscreened exact exchange; the middle-range hybrid HISS; or plain r²SCAN, whose gap is too narrow. The cell has 170 sites, on r²SCAN's lattice, with one mean-value k-point and smooth cutoffs centred on 510 eV (HSE06 and HISS) and 540 eV (DD-r²SCAN and r²SCAN). Each charge's start came from a search of many sites, shapes and spins in r²SCAN and HSE06, on an earlier build. HSE06 relaxed those starts. To find two states that a downhill path joins, one charge's structure is then given the other charge and relaxed. Each method relaxed both states at those spins, and followed each along the line through the minima, with closed shells kept unpolarised. Lower electronic states were searched for at both minima's structures, and not at the other points. The points take a looser SCF tolerance than the default, which moved a test's energy by under 0.2 meV. Where the carrier leaves its orbital on the defect, the difference of the two curves is extended as a straight line. Levels have Kumagai and Oba's correction (Phys. Rev. B 89, 195205), and count from that method's own band edges. The ions beyond the cell are added, as a second vibration that a point charge displaces, to the relaxation energies, Huang–Rhys factors, light, barriers and cross-sections. Cross-sections follow Alkauskas, Yan and Van de Walle (Phys. Rev. B 90, 075202), on each method's anharmonic curves. All take HSE06's electron–phonon coupling with the bands within 26 meV of the edge, uncorrected for the cell's charge, and a point charge's Sommerfeld factor at HSE06's harmonic mean mass. That analysis is by our own code. There is no spin–orbit coupling, dispersion term, vibrational entropy or narrowing of the gap by vibrations.", "lab_check": {"result": "This kind missed most of the marks that were set before it was compared with measurements. Only its levels passed. The figures are HSE06's, mostly for Si, Ge and GaN, and no gate oxide or silicon nitride was checked.", "levels": "Passed in HSE06 and DD-r²SCAN, and missed in the other two. 55 of 57 were found, and missed by 0.13 eV on average (10% of the gap), and by up to 0.67. DD-r²SCAN's missed by 0.13, HISS's by 0.18 and r²SCAN's by 0.28. Differences within a host missed by 0.14 eV, which is 90% of their mean size, though those over 0.2 eV had the right sign in 93% of pairs. The only three in oxides (Ga₂O₃ and ZnO) were all about 0.4 eV too shallow (34 to 71% of their depth). HSE06's gaps of GaN and AlN are 8% too narrow, and the other hybrids' 5 to 16% too wide. Oxides' gaps may be further off.", "relaxation_energies": "Missed. 20 were too large by 0.17 eV on average (53% of the measured mean), as an offset and not a factor, and the other hybrids' were larger still. In GaN about 0.07 eV of that comes from how the measured ones are defined. Changes within a host were good to 28%, and those over 0.1 eV had the right sign in 96% of pairs. Ten phonon energies were 37% too low, largely as they leave out the ions beyond the cell.", "light": "Missed. All 16 energies were too low, by 0.45 eV on average (17%; DD-r²SCAN's missed by 12% and HISS's by 11%) and by up to 1.3 in ZnO, though changes over 0.2 eV within a host all had the right sign. Ten widths in GaN were within 11% on average, but their order was unreliable.", "cross_sections": "Missed badly. 30 of 44 got a value. The 16 that release under three times their relaxation energy were off by a median factor of 10, and by up to 10⁵. The other 14 were off by a median factor of about 6,000, and by up to 10¹⁰ or more, nearly all too low, as were all 7 at attractive centres.", "barriers": "Missed. The cross-sections' own had a value for only 11, which missed by 0.02 eV on average, or as much as their size. Of the 16 classical barriers on the curves, 8 were under 0.1 eV, and the rest were 0.12 to 2.3 eV. So a high barrier or a small cross-section here doesn't show that the real capture is slow."}, "known_error": "A random sample, of 69 levels of 25 defects, was repeated in HSE06 in a cell about twice as large, at one k-point. In gaps over 2 eV the levels moved by 0.3% of the gap on average, the relaxation energies by 1.5% of their mean and the barriers by 5% of theirs. In narrower gaps those were 1.3%, 7% and 27%, the last mostly in a few cases. Cross-sections typically moved under twofold, but at worst by over 10⁵ (in Ge). By the later, fuller set of those repeats, about one in nine distances between the minima, and one in seven Huang–Rhys factors, moved by 10% or more. Searching 26 crossings in all coordinates changed their barriers by about 20% of their mean, and lowered 5 by over 0.1 eV. In a small cell, VASP's HSE06 repeated 172 sums of the two relaxation energies to 0.3% of their mean in the wider gaps, and to 0.5% in the narrower. In one more it ended in another electronic state, and was 55% higher. A barrier that rests on an extended curve is rough. Searching 61 defects again, with three times the random moves, found a lower state at 7 of their 183 stable charges (4%).", "definitions": "Q is the mass-weighted distance along the straight line from the higher charge's minimum (x = 0) to the lower's (x = 1). A charge's relaxation energy is its energy at the other's structure above its own minimum. Its phonon energy is from the cell's curvature along Q about that minimum, and its Huang–Rhys factor counts the phonons in its relaxation. A barrier on the curves is the least classical energy at which the two states meet, with the carrier at its band's edge. Tunnelling or a crossing off the line can make a real activation energy far lower, and a repulsive centre's field adds to it. Marcus's is (released − λ)²/4λ, for the mean relaxation energy λ, where the two are within twofold. A capture is inverted if it releases more than the final charge's relaxation energy. Light's energies are vertical ones, between the level and that band's edge. They're given where they lie in the gap and both charges keep the carrier on the defect, and don't show that it glows. A width is at half height, for a Gaussian. It takes one vibration along the line for all those in the cell, and so is narrower than they would give wherever soft and stiff ones both take part. A cross-section is for direct capture by many phonons alone, into one final structure, and is the coefficient over √(3kT/m), with the density-of-states mass. It leaves out capture through excited or hydrogen-like states, other vibrations, Auger capture and light, so a real one can be far larger. The carrier is taken to be in its band, though many oxides trap holes by themselves. A host's atom between the sites, with an empty site beside it, has sometimes just swung aside by about 1 Å, with its bonds whole. A small v is a vacancy.", "notes_with_values_in_HSE06_unless_they_name_another_method": ["In this host HSE06 traps a hole with no defect, about 0.24 eV from its band's edge. So a defect binds one only by as much as its level is deeper than that.", "Some of these results are doubtful; see the notes after them."], "band_gap_eV": {"HSE06": 4.21, "DD-r²SCAN": 5.54, "HISS": 5.39, "r²SCAN": 3.02}, "level_above_valence_band_eV": {"HSE06": 1.5, "DD-r²SCAN": 2.28, "HISS": 2.14, "r²SCAN": 0.72}, "distance_between_the_minima_u½Å": {"HSE06": 2.46, "DD-r²SCAN": 2.53, "HISS": 2.59, "r²SCAN": 2.13}, "longest_move_of_an_atom_Å": {"HSE06": 0.14, "DD-r²SCAN": 0.15, "HISS": 0.15, "r²SCAN": 0.12}, "part_of_each_relaxation_energy_from_ions_beyond_the_cell_eV": 0.3, "states": [{"charge": -1, "net_spin_μB": 1, "structure_in_HSE06": "One Sn lies between the sites, with 6 O at 1.99 to 2.07 Å. A 4-fold site of Ga is empty, 1.84 Å from the Sn. A 4-fold site of Ga is empty, 1.78 Å from the Sn. The two empty sites are 3.62 Å apart.", "relaxation_energy_eV": {"HSE06": 1.07, "DD-r²SCAN": 1.35, "HISS": 1.43, "r²SCAN": 0.53}, "phonon_energy_meV": {"HSE06": 35, "DD-r²SCAN": 37, "HISS": 37, "r²SCAN": 30}, "Huang_Rhys_factor": {"HSE06": 26.0, "DD-r²SCAN": 32.0, "HISS": 34.0, "r²SCAN": 11.0}}, {"charge": -2, "net_spin_μB": 0, "structure_in_HSE06": "One Sn lies between the sites, with 6 O at 2.00 to 2.06 Å. A 4-fold site of Ga is empty, 1.81 Å from the Sn. A 4-fold site of Ga is empty, 1.81 Å from the Sn. The two empty sites are 3.62 Å apart.", "relaxation_energy_eV": {"HSE06": 1.35, "DD-r²SCAN": 1.46, "HISS": 1.52, "r²SCAN": 1.09}, "phonon_energy_meV": {"HSE06": 40, "DD-r²SCAN": 41, "HISS": 41, "r²SCAN": 40}, "Huang_Rhys_factor": {"HSE06": 30.0, "DD-r²SCAN": 32.0, "HISS": 34.0, "r²SCAN": 24.0}}], "electron_capture": {"reaction": "Sn_Ga–v_Ga(-1) + e⁻ → Sn_Ga–v_Ga(-2)", "centre": "repulsive", "energy_released_eV": {"HSE06": 2.71, "DD-r²SCAN": 3.26, "HISS": 3.25, "r²SCAN": 2.3}, "Marcus's_barrier_eV": {"HSE06": 0.46, "DD-r²SCAN": 0.62, "HISS": 0.54}, "emitted_light_eV": {"HSE06": 1.36, "DD-r²SCAN": 1.81, "HISS": 1.73, "r²SCAN": 1.21}, "its_width_at_0_K_eV": {"HSE06": 0.59, "DD-r²SCAN": 0.61, "HISS": 0.62, "r²SCAN": 0.57}, "absorbed_light_that_frees_the_carrier_eV": {"HSE06": 3.78, "DD-r²SCAN": 4.62, "HISS": 4.68, "r²SCAN": 2.83}, "direct_multiphonon_cross_section_at_300_K_cm²": {"HSE06": 7.9e-21, "DD-r²SCAN": 5.8e-23, "HISS": 2.1e-22, "r²SCAN": 2.7e-20}, "its_range_among_the_hybrids_in_decades": 2.1, "in_HSE06": {"coupling_eV_per_u½Å": 0.039, "coupling_taken_at": "Sn_Ga–v_Ga(-1)", "Sommerfeld_factor_at_300_K": 0.029, "coefficient_at_300_K_cm³_per_s": 1.8e-13, "cross_section_cm²": {"150 K": 3.6e-22, "450 K": 7.3e-20}, "its_activation_energy_near_300_K_eV": 0.14}}, "hole_capture": {"reaction": "Sn_Ga–v_Ga(-2) + h⁺ → Sn_Ga–v_Ga(-1)", "centre": "attractive", "energy_released_eV": {"HSE06": 1.5, "DD-r²SCAN": 2.28, "HISS": 2.14, "r²SCAN": 0.72}, "barrier_rests_on_an_extended_curve_in": "HSE06, DD-r²SCAN, HISS and r²SCAN", "barrier_on_the_curves_eV": {"HSE06": 0.03, "r²SCAN": 0.03}, "Marcus's_barrier_eV": {"HSE06": 0.02, "DD-r²SCAN": 0.14, "HISS": 0.08}, "emitted_light_eV": {"HSE06": 0.42, "DD-r²SCAN": 0.93, "HISS": 0.71, "r²SCAN": 0.19}, "its_width_at_0_K_eV": {"DD-r²SCAN": 0.57}, "absorbed_light_that_frees_the_carrier_eV": {"HSE06": 2.85, "DD-r²SCAN": 3.74, "HISS": 3.66, "r²SCAN": 1.82}, "doubts_on_the_cross_section": "A value over 1.1e-14 cm² passes what s-wave scattering allows at 300 K, so it only shows that the capture is very fast.", "direct_multiphonon_cross_section_at_300_K_cm²": {"HSE06": 1.4e-13, "DD-r²SCAN": 2.9e-15, "HISS": 2.1e-14, "r²SCAN": 1.6e-13}, "its_range_among_the_hybrids_in_decades": 1.7, "in_HSE06": {"coupling_eV_per_u½Å": 0.013, "coupling_taken_at": "Sn_Ga–v_Ga(-1)", "Sommerfeld_factor_at_300_K": 56.0, "coefficient_at_300_K_cm³_per_s": 8.6e-07, "cross_section_cm²": {"150 K": 2.6e-13, "450 K": 1e-13}, "its_activation_energy_near_300_K_eV": -0.02}}, "agreement_between_methods": {"the_level_lies": {"in the gap's lower half": "HSE06, DD-r²SCAN, HISS and r²SCAN"}, "the_lower_barrier_on_the_curves_is": {"the hole's": "HSE06, DD-r²SCAN, HISS and r²SCAN"}, "the_electron's_capture_is": {"inverted": "HSE06, DD-r²SCAN, HISS and r²SCAN"}, "the_hole's_capture_is": {"inverted": "HSE06, DD-r²SCAN, HISS and r²SCAN"}, "range_of_λ_among_the_hybrids_as_percent_of_its_mean": 19}, "atoms_in_HSE06": {"orbital_that_takes_the_carrier": "By Löwdin's projections at x = 0.5 and one k-point, which can make like atoms differ, it has 73% on O7 (mostly p), 6% on O11 (mostly p) and 6% on O9 (mostly p), and 4% on the half of the atoms that is furthest from the defect.", "bonds_and_near_distances_that_change_most_Å_from_-1_to_-2": ["O7–Ga3 2.072 → 1.932", "O7–Ga2 2.054 → 1.923", "Ga1–O7 2.012 → 1.882", "Ga1–O13 1.917 → 1.996", "O15–Ga3 1.909 → 1.985", "Ga2–O14 1.910 → 1.981", "O2–O1 2.944 → 2.992", "O7–O1 3.151 → 3.183", "O7–O2 3.140 → 3.170"], "shortest_distances_between_a_vacancy's_neighbours_Å": ["O–O 2.94 → 2.99 (3.04 in the perfect crystal)", "O–O 3.00 → 2.99 (3.04 in the perfect crystal)", "O–O 3.02 → 3.04 (2.95 in the perfect crystal)", "O–O 3.02 → 3.05 (2.95 in the perfect crystal)", "O–O 3.06 → 3.04 (2.95 in the perfect crystal)", "O–O 3.06 → 3.05 (2.95 in the perfect crystal)"], "columns": "atom | place at x = 0, in Å from the defect's middle | move to x = 1, in Å | moments at x = 0 and 1, in μB | Bader charges likewise", "about_those_places": "The cell is periodic, and some of these atoms lie nearer to each other, or to the defect's middle, by their images in the next cell than by these places."}, "curves_in_HSE06": {"columns": "x | Q in u½Å | the cell's energy in eV above its own minimum, of Sn_Ga–v_Ga(-1) | of Sn_Ga–v_Ga(-2). Brackets mark a point that the curve leaves out, as one charge's electrons are changing their state there or before it, and a dash one that wasn't obtained.", "points": ["-1.72 | -4.23 | 2.594 | 6.622", "-1.25 | -3.08 | 1.395 | 4.784", "-0.82 | -2.00 | 0.596 | 3.234", "-0.39 | -0.97 | 0.140 | 1.975", "0.00 | 0.00 | 0.000 | 1.052", "0.25 | 0.61 | 0.057 | 0.605", "0.50 | 1.23 | 0.225 | 0.275", "0.75 | 1.84 | 0.497 | 0.070", "1.00 | 2.46 | (0.776) | 0.000", "1.35 | 3.33 | (0.971) | 0.150", "1.71 | 4.19 | – | 0.613", "2.05 | 5.04 | – | 1.415", "2.41 | 5.91 | – | 2.618"]}, "host_crystal": {"primitive_cell_Å": ["0.0000 3.0398 0.0000", "-1.3888 0.0000 5.6410", "6.1283 -1.5199 0.0022"], "supercell_matrix": [[-2, -2, -1], [-4, 1, 0], [1, -1, -2]], "nearest_image_Å": 12.6, "means_over_directions_in_r²SCAN": {"optical_permittivity": 3.78, "static_permittivity": 11.0, "mean_longitudinal_optical_phonon_meV": 80}, "masses_of_one_band_and_valley_in_HSE06": {"electron": {"density_of_states": 0.27, "harmonic_mean": 0.27}, "hole": {"density_of_states": 3.7, "harmonic_mean": 3.6}}}, "notes_on_the_results": {"notes_with_values_in_HSE06_unless_they_name_another_method": ["This Sn_Ga–v_Ga(-1) lies 0.09 eV above the lowest that was found at that charge, and so is metastable. The level between the two charges' lowest states is at 1.59 eV from the valence band's edge.", "In Sn_Ga–v_Ga(-1), Sn has left its site.", "Sn_Ga–v_Ga(-1) is never the lowest charge (a negative U), by at least 0.16 eV: 0 and -2 are equal at 1.76 eV from the valence band's edge.", "In Sn_Ga–v_Ga(-2), Sn has left its site.", "In HSE06 the carrier changes its orbital on the defect between the minima. The curves keep to one orbital, so barriers beyond that change are less sure."]}, "run_times": ["HSE06 relaxation and search for lower electronic states in our DFT code, 4 runs (169 atoms): 24 to 47 s each on one H100.", "HSE06 in our DFT code: both charges' relaxations, the points of both curves, and the searches for lower electronic states (169 atoms): 190 s on one H100.", "HSE06 relaxation of the perfect supercell, and band edges in the primitive cell, in our DFT code (170 atoms): 19 s on one H200.", "HSE06 electron–phonon couplings with the band edges in our DFT code (169 atoms): 163 s on one H100.", "DD-r²SCAN in our DFT code: both charges' relaxations, the points of both curves, and the searches for lower electronic states (169 atoms): 331 s on one H100.", "DD-r²SCAN relaxation of the perfect supercell, and band edges in the primitive cell, in our DFT code (170 atoms): 17 s on one H200.", "HISS in our DFT code: both charges' relaxations, the points of both curves, and the searches for lower electronic states (169 atoms): 268 s on one H100.", "HISS relaxation of the perfect supercell, and band edges in the primitive cell, in our DFT code (170 atoms): 51 s on one H200.", "r²SCAN in our DFT code: both charges' relaxations, the points of both curves, and the searches for lower electronic states (169 atoms): 936 s on 32 vCPUs (AMD EPYC 9755).", "r²SCAN relaxation of the perfect supercell, and band edges in the primitive cell, in our DFT code (170 atoms): 20 s on 32 vCPUs (AMD EPYC)."]}